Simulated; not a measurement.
{"formula": "PdAu3Zn8", "space_group": "P1", "property": "Mössbauer parameters", "of": {"nucleus": "197Au"}, "method": {"name": "r²SCAN", "program": "dft", "known_error": "Those of linear gold(I) were 11 to 38% too small, and those of square-planar gold(III) up to 1.9 mm/s off, most of all where the measured one is near zero."}, "notes": ["Spin–orbit coupling is left out, which can move the gradients at and beside Au. In our tests it moved some heavy elements' by next to nothing, and Bi's in Bi₂Se₃ by over half.", "Where the asymmetry is near 1, the signs and Vzz's axis say little.", "The line was fitted to shifts from −1.47 to +2.45 mm/s, so one outside that range may be further off."], "caution": "Some of these results are doubtful; see the notes after them.", "values": {"sites": {"Au1": {"isomer_shift_mm_per_s": null, "quadrupole_splitting_mm_per_s": -2.54, "Vzz_1e21_V_per_m2": -22.8, "asymmetry": 0.56, "Vzz_axis": "towards a neighbouring Pd"}, "Au2": {"isomer_shift_mm_per_s": null, "quadrupole_splitting_mm_per_s": -0.47, "Vzz_1e21_V_per_m2": -4.23, "asymmetry": 0.56, "Vzz_axis": "at 35° to its shortest bond (to Zn)"}, "Au3": {"isomer_shift_mm_per_s": null, "quadrupole_splitting_mm_per_s": 1.07, "Vzz_1e21_V_per_m2": 8.76, "asymmetry": 0.98}}}, "structure": {"cell": {"a": 5.455, "b": 6.378, "c": 6.834, "alpha": 110.38, "beta": 106.8, "gamma": 106.82}, "sites": [["Pd", "1a", 0, 0, 0], ["Au", "1a", 0.472, 0.9602, 0.9621], ["Au", "1a", 0.5137, 0.4824, 0.2185], ["Au", "1a", 0.7905, 0.25, 0.7446], ["Zn", "1a", 0.193, 0.7026, 0.1074], ["Zn", "1a", 0.2243, 0.1576, 0.7455], ["Zn", "1a", 0.3603, 0.2083, 0.4221], ["Zn", "1a", 0.4695, 0.7642, 0.566], ["Zn", "1a", 0.6265, 0.5928, 0.9066], ["Zn", "1a", 0.8146, 0.9839, 0.3455], ["Zn", "1a", 0.9396, 0.6251, 0.6272], ["Zn", "1a", 0.9633, 0.394, 0.2386]], "relaxed_in": "r²SCAN", "starting_structure": "a calculated one from the Alexandria database"}, "ground_state": {"method": "r²SCAN", "program": "dft", "energy_above_hull_meV_per_atom": 82, "magnetic_order": "none"}, "notes_on_the_results": {"notes": ["The parameters are for atoms at rest. Velocities are for the γ ray of 77.3 keV. The splitting has the sign of eQVzz, for the ground level's tabulated quadrupole moment Q of +547 mb (Stone, IAEA, INDC(NDS)-0833, 2021). A site's number counts its element's sites in the structure's order.", "At Au1 the isomer shift comes out as +2.69 mm/s.", "At Au2 the isomer shift comes out as +3.06 mm/s.", "At Au2, a coarser mesh of k-points changes the quadrupole splitting by 0.08 mm/s.", "At Au3 the isomer shift comes out as +3.40 mm/s.", "At Au3, a coarser mesh of k-points changes the quadrupole splitting by 0.09 mm/s.", "At Au3 the asymmetry is so near 1 that the quadrupole splitting and Vzz have no sign.", "By Löwdin's projections in the DFT code, Au1's d orbitals hold 9.77 electrons, and dxy + dx²−y² − (dxz + dyz)/2 − dz² is +0.02, with z along the axis of Vzz; Au2's d orbitals hold 9.77 electrons, and dxy + dx²−y² − (dxz + dyz)/2 − dz² is +0.01, with z along the axis of Vzz; Au3's d orbitals hold 9.78 electrons, and dxy + dx²−y² − (dxz + dyz)/2 − dz² is −0.02, with z along the axis of Vzz. These counts move charge from anions to cations, so they compare only between sites with like neighbours, and to about 0.03 electron. A positive imbalance makes Vzz more positive, but uneven p orbitals, which aren't counted, often outweigh it.", "The isomer shift is against a source in Pt, from the density at the nucleus by a straight line that is fitted to the measured shifts of 12 sites. It misses those by nearly a fifth of their range, so the shift isn't given as a value."]}, "run_times": {"this_property": ["r²SCAN single point with electric field gradients (12 atoms, 1,080 k-points): 36 s on 16 vCPUs (AMD EPYC).", "r²SCAN single point with electric field gradients on a coarser k-mesh as a check (12 atoms, 504 k-points): 2.1 min on 4 vCPUs (Intel Xeon).", "r²SCAN single point (12 atoms, 504 k-points): 88 s on 16 vCPUs (Intel Xeon).", "Together these used 42 vCPU-minutes."]}}